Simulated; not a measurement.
{"formula": "Zn2SnGeN4", "space_group": "I-4", "property": "band gap", "method": {"name": "HSE06, without phonons or spin–orbit coupling, but for the values that name the coupling", "program": "dft", "known_error": "In our tests on 150 semiconductors to which it gave 1 to 4 eV, HSE06 missed the measured gap by 0.3 eV on average, and was up to about 1 eV too narrow in ionic ones."}, "notes": ["The change that spin–orbit coupling makes to the gap is from HSE06 made self-consistent with it."], "structure": {"cell": {"a": 4.647, "c": 9.166}, "sites": [["Zn", "2a", 0, 0, 0], ["Zn", "2c", 0, 0.5, 0.25], ["Sn", "2b", 0, 0, 0.5], ["Ge", "2d", 0, 0.5, 0.75], ["N", "8g", 0.2306, 0.2647, 0.8673]], "relaxed_in": "r²SCAN", "starting_structure": "a calculated one from the Open Quantum Materials Database"}, "values": {"band_gap_eV": 2.03, "gap_type": "direct", "valence_top_at": "Γ", "conduction_bottom_at": "Γ", "least_direct_gap_eV": 2.03, "band_gap_with_spin_orbit_eV": 2.03, "least_direct_gap_with_spin_orbit_eV": 2.03}, "ground_state": {"method": "r²SCAN", "program": "dft", "energy_above_hull_meV_per_atom": 15, "band_gap_eV": 1.16, "band_gap_with_spin_orbit_eV": 1.16, "magnetic_order": "none"}, "run_times": {"this_property": ["HSE06 single point, 2 runs (8 atoms): 6 s (32 k-points) and 9 s (128 k-points) on 16 vCPUs (AMD EPYC).", "HSE06+SOC single point (8 atoms, 32 k-points): 16 s on 16 vCPUs (Intel Xeon).", "Together these used 8.3 vCPU-minutes."]}}